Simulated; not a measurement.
{"formula": "Cs2Mo2O7", "space_group": "C2/m", "property": "electric field gradients and quadrupole couplings", "method": {"name": "r²SCAN+rVV10", "program": "dft", "known_error": "In our tests on 74 crystals, 83 quadrupole couplings of various elements lay typically 10% from the measured ones, and within 25% four times in five, though small ones can be far off."}, "notes": ["The gradients are for atoms at rest. Vzz is the tensor's principal value of largest size. A coupling is the size of eQVzz/h, for the isotope's tabulated quadrupole moment Q (Stone, IAEA, INDC(NDS)-0833, 2021). A site's number counts its element's sites in the structure's order.", "The remaining notes are on the crystal's structure and ground state.", "Another structure of this formula, in space group P2_1/c, lies 69 meV per atom below the crystal.", "In a wide-gap oxide of Ti, V, Nb, Ta, Mo or W, the gap in r²SCAN+rVV10 is typically 0 to 15% below the measured edge of absorption, by our tests."], "caution": "Some of these results are doubtful; see the notes after them.", "values": {"sites": {"Cs": {"Vzz_1e21_V_per_m2": 4.96, "asymmetry": 0.85, "isotope": "133Cs", "quadrupole_coupling_size_MHz": 0.411, "highest_NQR_line_MHz": 0.081}, "Mo": {"Vzz_1e21_V_per_m2": 3.16, "asymmetry": 0.87, "isotope": "95Mo", "quadrupole_coupling_size_MHz": 1.68, "highest_NQR_line_MHz": 0.453}, "O1": {"Vzz_1e21_V_per_m2": 5.77, "asymmetry": 0.02, "Vzz_axis": "towards a neighbouring Mo", "isotope": "17O", "quadrupole_coupling_size_MHz": 3.57, "highest_NQR_line_MHz": 1.07}, "O2": {"Vzz_1e21_V_per_m2": 2.85, "asymmetry": 0.93, "Vzz_axis": "at 59° to its shortest bond (to Mo)", "isotope": "17O", "quadrupole_coupling_size_MHz": 1.76, "highest_NQR_line_MHz": 0.471}, "O3": {"Vzz_1e21_V_per_m2": -3.13, "asymmetry": 0.84, "Vzz_axis": "at 90° to its shortest bond (to Mo)", "isotope": "17O", "quadrupole_coupling_size_MHz": 1.94, "highest_NQR_line_MHz": 0.526}}}, "structure": {"cell": {"a": 8.527, "b": 9.896, "c": 5.754, "beta": 95.35}, "sites": [["Cs", "4g", 0, 0.2666, 0], ["Mo", "4i", 0.2211, 0, 0.4782], ["O", "2c", 0, 0, 0.5], ["O", "4i", 0.3199, 0, 0.7565], ["O", "8j", 0.2711, 0.1415, 0.3243]], "relaxed_in": "r²SCAN+rVV10", "starting_structure": "a calculated one from the Alexandria database"}, "ground_state": {"method": "r²SCAN+rVV10", "program": "dft", "energy_above_hull_meV_per_atom": 71, "magnetic_order": "none"}, "notes_on_the_results": {"notes": ["By Löwdin's projections, O1's p orbital along the axis of Vzz holds 1.54 electrons, and the two across it 1.72 each on average; O2's p orbital along the axis of Vzz holds 1.54 electrons, and the two across it 1.59 each on average; O3's p orbital along the axis of Vzz holds 1.65 electrons, and the two across it 1.54 each on average. These counts move charge from anions to cations, so they compare only between sites with like neighbours, and to about 0.03 electron. In our tests an imbalance of under 0.2 electron followed the gradient poorly.", "Where the asymmetry is near 1, Vzz's sign and axis say little.", "The remaining notes are on the crystal's structure and ground state.", "The crystal's relaxation moved far from the starting structure.", "The crystal lies 71 meV per atom above another structure of this formula, one built by analogy with a form of K₂Mo₂O₇, in space group P-1."]}, "run_times": {"this_property": ["r²SCAN+rVV10 single point with electric field gradients (11 atoms, 180 k-points): 14 s on 16 vCPUs (Intel Xeon).", "r²SCAN+rVV10 single point (11 atoms, 180 k-points): 11 s on 16 vCPUs (Intel Xeon).", "Together these used 6.7 vCPU-minutes."]}}